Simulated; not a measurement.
{"formula": "In6TeO12", "space_group": "R-3", "property": "point defect", "of": {"defect": "C on O's site", "site": ["O", "18f", 0.0272, 0.1839, 0.8842]}, "method": {"name": "r²SCAN supercell at one k-point, searched from several starting structures in PBEsol, relaxed in VASP, given its energies by single points in our DFT code, corrected for its size, and set against HSE06's band edges", "program": "VASP 6.6.1 for the supercells' structures, with our DFT code for their energies, our DFT code for the band edges and the permittivity, and pydefect 0.10.1 for the correction", "known_error": "Twenty-four acceptors' levels were 0.26 eV from measured ones on average, and mostly too deep; formation energies were 0.5 eV off for Schottky and Frenkel pairs, nearly all in halides, and a like calculation of neutral oxygen vacancies was 0.8 eV off. All those tests but the oxygen vacancies' had VASP's energies for the supercells, and not our DFT code's. The cells weren't relaxed again in our DFT code, which would usually change the energies only slightly."}, "notes": ["The remaining notes are on the crystal's structure and ground state.", "The gap of an oxide of Zn, Cd, In or tetravalent Sn in r²SCAN is often half the real one."], "caution": "Some of these results are doubtful; see the notes after them.", "values": {"host_band_gap_eV": 2.87, "stable_charges": [4, 3, 2, 1, 0], "further_charges_may_be_stable": true, "transition_levels": [{"charges": "+4/+3", "above_valence_band_eV": 2.65, "below_conduction_band_eV": 0.22, "kind": "shallow donor"}, {"charges": "+3/+2", "above_valence_band_eV": 2.75, "below_conduction_band_eV": 0.12, "kind": "shallow donor"}, {"charges": "+2/+1", "above_valence_band_eV": 2.81, "below_conduction_band_eV": 0.06, "kind": "shallow donor"}, {"charges": "+1/0", "above_valence_band_eV": 2.86, "below_conduction_band_eV": 0.01, "kind": "shallow donor"}], "formation_energy_with_fermi_level_at_valence_band_top_eV": {"+4": -5.66, "+3": -3.0, "+2": -0.26, "+1": 2.56, "0": 5.42}, "formation_energy_with_fermi_level_in_mid_gap_eV": null, "growth_for_these_energies": {"favours_the_defect": "most", "chemical_potentials_from_elements_at_0_K_eV": {"C": -0.9, "O": -1.6}, "in_equilibrium_with": ["solid In₂O₃ from the Materials Project", "solid In₂TeO₆ from the Materials Project", "solid CO₂ from the Materials Project", "solid In₂(TeO₃)₃ from the Materials Project"]}}, "structure": {"cell": {"a": 9.479, "c": 9.016}, "sites": [["In", "18f", 0.0361, 0.2507, 0.6447], ["Te", "3a", 0, 0, 0], ["O", "18f", 0.0221, 0.2207, 0.3962], ["O", "18f", 0.0272, 0.1839, 0.8842]], "relaxed_in": "r²SCAN", "starting_structure": "a calculated one from the Materials Project"}, "ground_state": {"method": "r²SCAN", "program": "our DFT code", "energy_above_hull_meV_per_atom": 4, "magnetic_order": "none"}, "notes_on_the_results": {"notes": ["Charges from +4 to −2 were calculated, in a supercell of 76 atoms whose images lie 9.5 Å apart. There, at one mean-value k-point, away from Γ, VASP relaxed 26 defect structures with PBEsol, and then, with r²SCAN, the best at each charge that the defect held. A relaxation stops, often at its first step in the second functional, once it is predicted to gain under 4 meV more in the first or 8 meV in the second, and that gain is counted. One that runs out of steps may have up to 50 meV left. The size correction (after Kumagai and Oba) uses a static permittivity of 14.0 to 15.0 by axis. Of two sites it is on the one that is lowest at a charge of −2, by 1.00 eV in PBEsol. Its other charges were started only there, and on another site its levels may differ.", "Aligned by the mean electrostatic potential, HSE06's valence-band top lies 0.75 eV below r²SCAN's, and its conduction-band bottom 0.21 eV above r²SCAN's, whose gap is 1.90 eV with the supercell's settings. These values leave out spin–orbit coupling, which hardly changes the ground state's gap. Unless it is said below, a deep level stays put while those edges move, so its depth changes by that edge's shift.", "The formation energies and levels are from single points in our DFT code with r²SCAN, at the same k-point, on the structures that VASP relaxed: the perfect cell's and the defect's at charges of +4, +3, +2, 0, −1 and −2. The elements' energies are our DFT code's too, as the chemical potentials are. The structures, the spins, the orbitals that decide which states count and the band masses are VASP's. So are r²SCAN's own gap and band edges above.", "The level (+4/+3) is shallow: no deeper state of its electron was found by a search that began in PBEsol, and a hydrogen-like model with a calculated band mass of 0.22 free-electron masses binds it by roughly 0.22 eV. The level (+3/+2) is shallow: no deeper state of its electron was found by a search that began in PBEsol, and a hydrogen-like model with a calculated band mass of 0.22 free-electron masses binds it by roughly 0.12 eV. The level (+2/+1) is shallow: no deeper state of its electron was found by a search that began in PBEsol, and a hydrogen-like model with a calculated band mass of 0.22 free-electron masses binds it by roughly 0.055 eV. The level (+1/0) is shallow: no deeper state of its electron was found by a search that began in PBEsol, and a hydrogen-like model with a calculated band mass of 0.22 free-electron masses binds it by roughly 0.014 eV.", "At a charge of +4, it has 4 O at 1.37 to 1.46 Å, where O had 1 Te at 1.94 Å and 2 In at 2.24 to 2.30 Å (of which 2 In are now 2.92 to 4.88 Å away and 1 Te is now 2.65 Å away), and lies 2.6 Å off the site, and one O atom has moved 1.1 Å off its site.", "At a charge of +2 it or the atoms near it can rearrange, but the best such structure that was found misses being stable by 0.45 eV where it comes nearest: it has 2 O at 1.26 to 1.33 Å and 1 In at 2.14 Å, where O had 1 Te at 1.94 Å and 2 In at 2.24 to 2.30 Å (of which 1 In is now 4.39 Å away and 1 Te is now 2.96 Å away), and lies 2.0 Å off the site, and one O atom has moved 1.0 Å off its site.", "These energies put the crystal 4 meV per atom above its competing phases of other formulas, which is within the functional's error, so it is taken as level with them, which narrows the chemical potentials' range or fixes them.", "Where this defect's charge is +4, an atom has left its site, or a carrier lies some way off, so the defect has no clear centre. The size correction's point charge is then put at whichever of several places, among the defect's parts, makes the correction largest. One point charge describes so extended a defect only roughly, so that energy and its levels are less sure.", "These numbers aren't settled, and are only for information. In mid-gap the formation energy came out at 0.08 eV.", "With the Fermi level at the valence-band top, the formation energy is 9.34 eV at a charge of −1 and 12.51 eV at −2. By these runs those charges are never stable, and in a larger cell the defect may not keep them.", "O₂ is taken as no richer than at 1000 K and 1 bar, and all else is at 0 K. With the Fermi level less than 1.41 eV above the valence-band top its energy is below zero, so it would form until it had pushed the Fermi level back.", "The size correction reaches 1.9 eV, so the energy at a charge of +4 is less sure. No charge more positive than +4 was calculated, though it may reach one, so a level may be missing, and the formation energy too high. At a charge of +4 it has moved so far that it is really an interstitial beside a vacancy. Only the nearest neighbours are listed, so longer bonds may be left out. HSE06 often makes so wide a gap too narrow, by a few tenths of an eV or, in the widest, by over 2 eV, so levels may lie further from one edge or both than is given, and one just inside the true gap may be missed. The edges' error also passes into the formation energies of charged states, and of those with a shallow or localised carrier."]}, "run_times": {"this_property": ["Our DFT code, HSE06 single point with band energies (19 atoms, 54 k-points, bands at 2 k-points): 71 s on 16 vCPUs (AMD EPYC).", "Our DFT code, r²SCAN single point with band energies (19 atoms, 100 k-points, bands at 4 k-points): 13 s on 4 vCPUs (AMD EPYC).", "Our DFT code, r²SCAN DFPT Γ-point phonons, permittivity and Born charges with their ground state (19 atoms, 81 k-points, further k-points of its own for the field's response): 58 s on 16 vCPUs (AMD EPYC).", "pydefect, finite-size charge corrections, 26 runs: 2 to 3 s each on 4 vCPUs, summing to 73 s.", "Our DFT code, r²SCAN single point, 7 runs (76 atoms, 1 k-point): from 19 s (charged cell) to 54 s (spin-polarised) on 4 vCPUs (Intel Xeon), summing to 3.9 min.", "Its runs, timed or not, include those on the perfect crystal, and any on an element, but not those behind its hull of competing phases."]}}